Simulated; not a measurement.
{"material": "amorphous Al₉₃Hf₇ oxide", "family": "amorphous high-κ oxides", "design": {"base": "Al", "second": "Hf", "second_percent": 7, "third": null, "third_percent": 0, "fourth": null, "fourth_percent": 0, "nitrogen": 0}, "nominal_atomic_percent": {"Al": 36.69, "Hf": 2.76, "O": 60.55}, "method": "One cell of this glass, which learned potentials quenched from the melt and DFT then relaxed. One cell's values scatter about the glass's. Springs kept the hot anions from pairing. So fast a quench leaves more disorder than a real glass has, and the composition may really crystallise or unmix. VASP then calculated the cells in r²SCAN+rVV10 at one k-point, without spin. A cell counts as relaxed if no force is over 0.15 eV/Å. A learned potential proposes how the ions follow a strain or a field, and directions in which it slides are pinned. That can leave one cell's modulus a fifth too high. The moduli are Voigt's averages, an upper bound. Neighbours are counted within 1.32 times the cation's usual distance to its three nearest anions, and their means are over the cations. The mean bond length averages each kind of bond's median. The formation energy is from the elements' crystals and molecules, whose runs had their own cutoff and k-meshes, with no correction. The electrons' responses are plain r²SCAN's. The spectrum is of independent electrons on a finer mesh, with the empty bands raised by HSE06's shift. Tauc's line is fitted where α is 30,000 to 200,000 per cm, and no gap is given where it ends well below the cells' lowest transitions. The index is at 633 nm, from ε∞ in a finite field, with that spectrum's dispersion.", "check_against_measurements": {"summary": "Against measurements on dense films and bulk glasses of oxides and oxynitrides, this method's mean error, and its root-mean-square error in a change, were: density 1% low and 5% (45 cases); Young's modulus 18% low and 21% (29 cases); index 1% high and 3% (34 cases); dielectric constant κ 3% low and 37% (76 cases); Tauc gap 13% low and 23% (31 cases, and 1 with no value). Over amorphous materials of all sorts, they were 1% high and 2% for 50 bond lengths, and 1% high and 13% for 53 coordination numbers. No formation energy or thermal conductivity was compared.", "properties": {"density": {"bar": "met", "least_change_taken_as_resolved": "12%"}, "Young's modulus": {"bar": "missed, with an error in a change of 21% (23% among films), against a bar of 11% and 64% for predicting no change", "least_change_taken_as_resolved": "26%"}, "refractive index": {"bar": "missed, with an error in a change of 4.1% among films, against a bar of 3.5% and 19% for predicting no change", "least_change_taken_as_resolved": "7%"}, "dielectric constant κ": {"bar": "missed, with an error in a change of 37% (45% among films), against a bar of 15% and 90% for predicting no change", "least_change_taken_as_resolved": "57%"}, "Tauc gap": {"bar": "missed, with an error in a change of 23%, against a bar of 9% and 39% for predicting no change", "least_change_taken_as_resolved": "26%"}, "mean bond length": {"bar": "missed, with an error in a change of 2.7% among films, against a bar of 2% and 22% for predicting no change", "least_change_taken_as_resolved": "4%"}, "mean coordination number": {"bar": "missed, with an error in a change of 13% (15% among films), against a bar of 10% and 69% for predicting no change", "least_change_taken_as_resolved": "17%"}}}, "atoms_in_the_cell": {"Al": 36, "Hf": 3, "O": 60}, "density_g_per_cm3": 3.823, "youngs_modulus_gpa": 137.113, "mean_coordination": 4.718, "mean_bond_length_angstrom": 1.838, "formation_energy_ev_per_atom": -3.253, "static_dielectric_constant": 10.14, "refractive_index": 1.719, "tauc_gap_ev": 5.955, "bulk_modulus_gpa": 114.549, "shear_modulus_gpa": 52.715, "electronic_dielectric_constant": 2.906, "hse06_gap_between_levels_at_gamma_ev": 5.492, "failures": [], "structure_from_the_learned_potential": {"cubic_cell_side_angstrom": 10.258, "positions_angstrom": {"Al": [[6.807, 4.182, 2.067], [6.598, 4.154, 9.519], [1.714, 5.1, 5.834], [7.231, 5.016, 6.096], [3.679, 10.148, 6.366], [1.005, 0.739, 5.427], [9.581, 3.407, 0.35], [0.19, 0.792, 2.832], [6.776, 10.035, 5.993], [6.517, 2.244, 4.644], [6.673, 9.78, 10.245], [7.551, 7.103, 0.964], [1.118, 8.33, 5.081], [8.591, 5.891, 8.582], [3.89, 4.429, 0.541], [3.565, 2.448, 5.978], [4.78, 1.654, 8.925], [5.831, 9.784, 2.913], [4.1, 4.148, 3.646], [7.856, 1.348, 1.76], [4.045, 9.025, 9.031], [1.455, 3.673, 2.828], [2.868, 7.468, 1.116], [1.286, 10.239, 8.123], [3.399, 4.913, 8.043], [9.462, 3.249, 5.111], [9.102, 8.906, 7.274], [0.133, 8.097, 1.569], [9.983, 0.536, 10.219], [0.247, 2.791, 7.551], [3.549, 8.388, 3.68], [9.58, 6.103, 4.163], [1.036, 5.378, 0.04], [5.407, 6.616, 9.687], [6.469, 6.535, 3.65], [8.456, 8.929, 3.751]], "Hf": [[7.871, 1.553, 8.024], [2.742, 0.725, 1.065], [4.487, 7.251, 6.296]], "O": [[8.705, 0.165, 2.885], [6.3, 2.506, 8.9], [7.884, 3.669, 0.569], [1.236, 7.014, 0.577], [9.862, 5.014, 9.417], [4.689, 7.545, 8.388], [0.537, 9.344, 6.469], [7.147, 6.005, 9.763], [2.844, 3.737, 6.9], [1.271, 1.448, 7.117], [2.442, 4.279, 4.392], [6.337, 0.375, 1.503], [4.777, 2.884, 4.737], [2.334, 7.616, 2.757], [4.87, 7.324, 4.222], [7.684, 3.612, 5.122], [2.912, 8.554, 5.333], [9.964, 9.762, 8.72], [9.67, 7.656, 3.221], [8.094, 0.596, 10.133], [2.501, 4.732, 9.57], [6.304, 0.419, 4.315], [7.902, 6.198, 4.845], [1.747, 1.827, 2.417], [6.912, 8.292, 3.051], [0.594, 9.822, 1.41], [7.58, 9.848, 7.695], [1.529, 0.829, 9.747], [3.225, 8.996, 0.308], [5.197, 9.219, 6.307], [5.281, 10.244, 9.245], [2.832, 6.168, 6.879], [4.086, 9.752, 2.751], [7.105, 2.587, 2.868], [5.575, 4.096, 0.806], [9.153, 2.131, 6.623], [4.119, 6.333, 0.674], [7.485, 5.89, 2.215], [0.647, 4.2, 1.287], [9.723, 2.39, 9.104], [6.203, 8.1, 0.303], [0.292, 4.159, 6.414], [0.832, 9.783, 4.067], [5.647, 5.73, 6.228], [5.62, 4.946, 3.369], [8.941, 7.233, 7.632], [4.95, 4.941, 8.876], [3.174, 4.069, 2.119], [3.808, 2.095, 0.069], [4.185, 1.44, 7.291], [6.701, 1.538, 6.36], [2.815, 0.983, 5.252], [8.952, 7.968, 0.629], [2.869, 9.485, 7.833], [0.112, 1.899, 4.379], [0.751, 6.584, 5.187], [10.075, 4.43, 3.786], [9.621, 1.845, 1.372], [7.677, 4.583, 7.782], [8.273, 9.103, 5.486]]}}, "structure_relaxed_by_dft": {"cubic_cell_side_angstrom": 10.232, "positions_angstrom": {"Al": [[6.794, 4.175, 2.066], [6.587, 4.139, 9.503], [1.702, 5.099, 5.821], [7.208, 5.003, 6.085], [3.672, 10.119, 6.356], [1.003, 0.736, 5.408], [9.567, 3.401, 0.353], [0.196, 0.792, 2.819], [6.757, 10.018, 5.99], [6.501, 2.241, 4.633], [6.655, 9.758, 10.204], [7.524, 7.1, 0.962], [1.118, 8.307, 5.068], [8.561, 5.874, 8.563], [3.863, 4.28, 0.51], [3.55, 2.439, 5.955], [4.76, 1.675, 8.899], [5.817, 9.765, 2.9], [4.09, 4.148, 3.636], [7.841, 1.36, 1.746], [4.028, 8.987, 9.025], [1.452, 3.663, 2.831], [2.86, 7.426, 1.126], [1.287, 10.215, 8.1], [3.39, 4.896, 8.011], [9.438, 3.241, 5.101], [9.074, 8.888, 7.258], [0.126, 8.083, 1.552], [9.972, 0.543, 10.197], [0.268, 2.791, 7.531], [3.544, 8.373, 3.678], [9.548, 6.09, 4.142], [1.04, 5.361, 0.037], [5.37, 6.565, 9.677], [6.455, 6.521, 3.64], [8.437, 8.914, 3.739]], "Hf": [[7.872, 1.555, 8.014], [2.754, 0.724, 1.069], [4.474, 7.235, 6.289]], "O": [[8.689, 0.17, 2.871], [6.294, 2.496, 8.881], [7.868, 3.645, 0.572], [1.223, 6.992, 0.585], [9.825, 5.005, 9.409], [4.683, 7.514, 8.371], [0.535, 9.327, 6.452], [7.124, 5.991, 9.738], [2.821, 3.727, 6.868], [1.288, 1.447, 7.094], [2.433, 4.289, 4.38], [6.325, 0.381, 1.492], [4.763, 2.879, 4.723], [2.331, 7.584, 2.77], [4.875, 7.322, 4.213], [7.669, 3.604, 5.113], [2.905, 8.527, 5.331], [9.933, 9.757, 8.692], [9.641, 7.637, 3.199], [8.079, 0.607, 10.107], [2.479, 4.694, 9.524], [6.285, 0.418, 4.308], [7.878, 6.191, 4.839], [1.754, 1.81, 2.408], [6.898, 8.276, 3.03], [0.611, 9.801, 1.402], [7.544, 9.815, 7.699], [1.549, 0.83, 9.719], [3.195, 8.961, 0.32], [5.19, 9.198, 6.302], [5.227, 0.006, 9.254], [2.817, 6.16, 6.859], [4.067, 9.739, 2.731], [7.09, 2.582, 2.867], [5.569, 4.098, 0.808], [9.156, 2.111, 6.6], [4.083, 6.279, 0.664], [7.482, 5.879, 2.206], [0.653, 4.187, 1.288], [9.718, 2.389, 9.081], [6.164, 8.08, 0.304], [0.282, 4.159, 6.396], [0.824, 9.753, 4.052], [5.619, 5.695, 6.216], [5.611, 4.941, 3.36], [8.911, 7.21, 7.605], [4.936, 4.896, 8.843], [3.166, 4.036, 2.12], [3.787, 2.188, 0.064], [4.176, 1.439, 7.269], [6.701, 1.543, 6.351], [2.814, 0.969, 5.224], [8.915, 7.981, 0.616], [2.862, 9.452, 7.819], [0.125, 1.905, 4.356], [0.737, 6.572, 5.173], [10.049, 4.422, 3.772], [9.612, 1.841, 1.368], [7.659, 4.556, 7.768], [8.25, 9.089, 5.476]]}}, "run_times": ["melt and quench on the learned potential PET-MAD-S 1.6 (with VASP's single points, to correct its pressure), 6 runs (99 to 101 atoms): 2,658 to 2,806 s each on 4 vCPUs (Intel Xeon).", "r²SCAN+rVV10 relaxation in VASP, 6 runs (99 to 101 atoms): 201 to 369 s each on 16 vCPUs (AMD EPYC, Intel Xeon).", "r²SCAN response to a field in VASP, 4 runs (99 to 101 atoms): 625 to 837 s each on 16 vCPUs (AMD EPYC, Intel Xeon).", "r²SCAN+rVV10 force constants in VASP, 4 runs (99 to 101 atoms): 430 to 597 s each on 16 vCPUs (AMD EPYC).", "r²SCAN+rVV10 elastic constants in VASP, 6 runs (99 to 101 atoms): 553 to 894 s each on 16 vCPUs (AMD EPYC, Intel Xeon).", "HSE06 levels in VASP, 4 runs (99 to 101 atoms): 108 to 145 s each on 16 vCPUs (AMD EPYC, Intel Xeon).", "r²SCAN optical spectrum in VASP, 4 runs (99 to 101 atoms): 299 to 478 s each on 16 vCPUs (AMD EPYC, Intel Xeon)."]}